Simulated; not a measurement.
{"fragment": "SiH4", "formula": "SiH4", "covered_by": "Cl*, 7 in the cell, or 6.9 a nm²", "face": "Ru(0001)", "about": "Part of a network of reactions for the thermal atomic layer deposition of Ru on itself. The slab was cut from the crystal at rev-vdW-DF2's lattice (a = 2.711, c = 4.276 Å), and is 6.4 Å thick, with its lowest 50% of atoms held. In rev-vdW-DF2's tests of this slab with Cl, CO and an adatom, a finer k-mesh than the energies' moved an energy of adsorption by up to 0.01 eV (0.5%), a wider cell (where the site was the same) by 0.01 eV (0.6%), and more held layers by 0.07 eV (3.3%), where the percentages are of those energies' mean size.", "method": "Plane-wave PAW DFT in our DFT code. rev-vdW-DF2 made the structures and vibrations, from starts that learned potentials proposed, and r²SCAN+rVV10, optB88-vdW and RPBE are single points on those structures. optB88-vdW is close kin to rev-vdW-DF2, so their agreement shows little. RPBE has no dispersion, so it binds large fragments too weakly, to the slab and to each other. A star marks what is adsorbed. Energies are electronic, with no zero-point energy unless they say so. PET-MAD ran with D3 dispersion. The slab is Ru64, with its lowest 32 atoms held, in a cell of 1.02 nm² by 25 Å, with a dipole correction. Its k-mesh is 2×2 shifted for structures and 3×3 shifted for energies, which are extrapolated from a Gaussian smearing of 0.2 eV. Each energy had a search for lower electronic states. rev-vdW-DF2's also tested for a magnet, and the other methods have spin only where it found one. In a bond or a structure the slab's atoms are marked (s) and the layer's (l), and z is from the slab's highest atom under the layer alone. Atoms count as bonded within 1.22 times the sum of their covalent radii plus 0.1 Å, and hollows of different stacking aren't told apart. Wavenumbers are with the slab held still, so by the reduced mass the stretch of a bond to one of its atoms is too low, by up to about half where that atom is much the lighter. The layer is held still too, so the stretch of a heavy atom's bond to one of its light atoms can be several times too low. The layer's copies are spectators, and whatever the equation names is added to them. Every structure has that same count, which stay whole on the slab but are arranged anew, and its energy is taken against the layer alone, as its own search arranged it, which needn't be the lowest way. What is added can squeeze the spectators into the rest of a small cell, which can cost more than on a wide face at this coverage. Only a metal atom that is added, bare or in a complex, may bond to spectators, and not if one of its ligands is their like. Any other bond to one counts as another species, and so as another step. Whether such a layer would form, or last at a process's temperature, isn't tested here.", "the_layer_alone_in_rev-vdW-DF2": {"copies_by_their_bonds": {"Cl to 2 Ru": 6, "Cl to 3 Ru": 1}}, "known_errors": ["Against 9 binding energies of H, O and small molecules on Ru, Rh and Ir, derived from measurements, the mean absolute error was 0.33 eV (29% of the mean size) in rev-vdW-DF2, 0.49 (43%) in r²SCAN+rVV10, 0.33 (29%) in optB88-vdW and 0.29 (25%) in RPBE. In rev-vdW-DF2, all of them were too strong. RPBE's error is mostly that of NH₃ and two alkanes, which it binds too weakly or not at all. In rev-vdW-DF2, 7 differences between them of over 0.2 eV (0.61 on average) were 25% off, and 100% had the right sign. So rev-vdW-DF2 missed our pass mark (0.2 eV and 25%, with differences under 50% off and 85% right in sign). Trends between faces are barely tested. No measured case had a halogen, a precursor or a large ligand, or was on Mo or a compound.", "That check is of clean faces. Among spectators only two values were checked, water's binding among O on Ru and CO's barrier to burning among O on Rh (with 0.44 of a layer, against the measured 0.5), and the mean absolute error was 0.18 eV (20% of the mean size) in rev-vdW-DF2, 0.33 (37%) in r²SCAN+rVV10, 0.18 (21%) in optB88-vdW and 0.27 (30%) in RPBE. These are too few for a pass.", "A lower arrangement may exist. A fragment that is no step's reactant has seldom had such a start.", "Of 161 random states and tops on covered faces, a search twice as long from another seed found one lower by over 0.1 eV for 29 (18%), by 1.12 eV at most, and only a higher one for 25. It found one for 1 of the 2 that had none.", "In 14 random cases with no spin in the narrower cells, VASP's r²SCAN+rVV10 gave the saddles' heights over their two ends within 0.008 eV of this program's on average (1.0% of their mean size), and 0.04 eV at worst."], "search": "The learned potential PET-MAD relaxed 56 starts, and then 32 changes to the lowest. The starts brought the free molecule down onto the layer or into a hole in it, so a lower form may lie behind a barrier. Some were set aside, as it broke up (6 starts). Another learned potential relaxed the lowest again. DFT relaxed 7 of the proposed structures.", "reaction": "SiH4(g) → SiH4*", "its_energy_eV": {"covered": {"rev-vdW-DF2": -1.11, "r²SCAN+rVV10": -1.35, "optB88-vdW": -0.9, "RPBE": -0.15, "range": "1.20 eV, 137% of their mean size (0.45 eV without RPBE)", "signs": "agree"}}, "in_rev-vdW-DF2": {"bonded": "Si to 3 Ru; H to 1 Ru (×3)", "bonds_to_the_slab_Å": {"Si1–Ru(s)": [2.41, 2.41, 2.41], "H2–Ru(s)": [1.68], "H3–Ru(s)": [1.68], "H4–Ru(s)": [1.68]}, "own_bonds_Å": {"Si1–H2": 1.8, "Si1–H3": 1.81, "Si1–H4": 1.8, "Si1–H5": 1.48}, "bader_charge_e": 0.35, "bader_charges_e": {"Si1": 1.81, "H2": -0.3, "H3": -0.29, "H4": -0.3, "H5": -0.58}, "work_function_eV": {"the_layer_alone": 5.51, "with_it": 5.8}, "wavenumbers_cm-1": "172 174 320 499 509 544 569 575 729 793 804 1755 1760 1762 2216", "to_the_nearest_spectators_Å": ["Si1–Cl(l) 3.20", "Si1–Cl(l) 3.20", "Si1–Cl(l) 3.21"], "structure_Å": "Si1 0.00 0.00 1.79; H2 -1.57 -0.88 1.67; H3 1.57 -0.90 1.67; H4 -0.02 1.80 1.67; H5 0.00 0.00 3.27; Ru(s) 0.00 1.61 0.00; Ru(s) 1.40 -0.81 0.00; Ru(s) -1.40 -0.81 0.00; Cl(l) -0.04 -3.15 2.38; Cl(l) 2.70 1.61 2.38; Cl(l) -2.73 1.58 2.38"}, "notes": ["On the clean face it relaxed to SiH2* + 2 H*."], "doubts": ["Some of these results are doubtful; see the notes after them."], "notes_on_the_results": {"doubts": ["On PET-MAD 6 of 56 starts of SiH4* broke up, so it may split where it reaches the slab, as most of those starts put it in a ready hole in the layer. Its state is only the lowest that stayed whole."]}, "run_times": ["a search for a fragment's layers with the learned potential PET-MAD (77 atoms): 969 s on 16 vCPUs (AMD EPYC).", "anneals by molecular dynamics, and relaxations with a learned potential, and not DFT (71 atoms): 131 s on one shared H100.", "relaxations with a learned potential, and not DFT, 2 runs (71 to 76 atoms): 1 to 3 s each on one shared H100.", "rev-vdW-DF2 relaxation of a slab in our DFT code, 11 runs (71 to 76 atoms): 35 to 524 s each on 16 vCPUs (AMD EPYC, Intel Xeon).", "rev-vdW-DF2 single point on a slab in our DFT code, with a search for lower electronic states, 5 runs (71 to 76 atoms): 23 to 367 s each on 16 vCPUs (AMD EPYC, Intel Xeon).", "a search for a fragment's poses with the learned potential PET-MAD (69 atoms): 114 s on 16 vCPUs (AMD EPYC).", "a search for a fragment's poses among spectators with the learned potential PET-MAD, 2 runs (76 atoms): 385 to 494 s each on 16 vCPUs (AMD EPYC).", "r²SCAN+rVV10 single point on a slab in our DFT code, with a search for lower electronic states, 3 runs (71 to 76 atoms): 124 to 213 s each on 16 vCPUs (AMD EPYC).", "optB88-vdW single point on a slab in our DFT code, with a search for lower electronic states, 3 runs (71 to 76 atoms): 52 to 96 s each on 16 vCPUs (AMD EPYC).", "RPBE single point on a slab in our DFT code, with a search for lower electronic states, 3 runs (71 to 76 atoms): 27 to 49 s each on 16 vCPUs (AMD EPYC).", "rev-vdW-DF2 force constants of an adsorbate by finite differences in our DFT code (76 atoms): 402 s on 16 vCPUs (AMD EPYC).", "rev-vdW-DF2 relaxation with a molecule's height held in our DFT code, with the learned potential PET-MAD choosing the steps, 2 runs (76 atoms): 145 to 202 s each on 16 vCPUs (AMD EPYC)."]}